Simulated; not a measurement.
{"formula": "CeCu5Au", "space_group": "Pnma", "property": "magnetic ground state among collinear orders", "method": {"name": "r²SCAN", "program": "dft", "known_error": "On compounds of Ce, Yb and the actinides in our tests, it told rightly whether a magnet has a net moment or is an antiferromagnet in 29 of 41, and gave moments to 30 of 43 that have no magnetic order. Its competing phases and elements may have used any of our builds. Put on one zero, their energies agreed within 0.13 meV per atom in nine of ten, but about one magnetic run in fifty ended in another state."}, "notes": ["The moments are spins alone, and a site's is that within a sphere whose radius is about 0.4 of its atom's shortest bond.", "The values with spin–orbit coupling rest on a further run, with no atom moved and the spins started along c. All the others leave it out. A small change in Ce's spin doesn't show that the coupling matters little.", "r²SCAN leaves the 4f electron of trivalent Ce at the Fermi level, which can make an insulator a metal. A partly filled 4f shell has several states in r²SCAN, and a calculation can end in one that is up to 0.1 eV per atom above the lowest.", "r²SCAN can give a metal moments that are too large, or that the real one lacks, and can choose the wrong order.", "The moment on Ce is the spin alone, without the orbital moment, which opposes the spin and is usually larger."], "caution": "Some of these results are doubtful; see the notes after them.", "structure": {"cell": {"a": 8.202, "b": 5.019, "c": 10.337}, "sites": [["Ce", "4c", 0.2393, 0.25, 0.0641], ["Cu", "4c", 0.0881, 0.25, 0.5158], ["Cu", "4c", 0.185, 0.25, 0.7462], ["Cu", "4c", 0.4452, 0.25, 0.6083], ["Cu", "8d", 0.0655, 0.0003, 0.3131], ["Au", "4c", 0.3587, 0.25, 0.3631]], "relaxed_in": "r²SCAN", "starting_structure": "a measured one from the Crystallography Open Database"}, "values": {"magnetic_order": "antiferromagnetic", "kind_of_order_is_decided_in_this_method": true, "net_moment_μB_per_formula_unit": 0.0, "site_moments_μB": {"Ce": [0.87, -0.87]}, "with_spin_orbit": {"sizes_of_spin_moments_μB": {"Ce": 0.84}}, "without_it_on_the_same_k_points": {"sizes_of_spin_moments_μB": {"Ce": 0.87}}, "list_of_orders": [{"order": "the ground state's order (spins opposed in half of the Ce–Ce pairs at 4.84 Å, half at 5.13 Å and half at 5.62 Å)", "energy_meV_per_magnetic_atom": -18.0}, {"order": "spins opposed in half of the Ce–Ce pairs at 4.84 Å, half at 5.13 Å and all at 5.62 Å", "energy_meV_per_magnetic_atom": -14.4}, {"order": "spins opposed in half of the Ce–Ce pairs at 4.84 Å, half at 5.13 Å and none at 5.62 Å", "energy_meV_per_magnetic_atom": -13.7}, {"order": "spins opposed in none of the Ce–Ce pairs at 4.84 Å, all at 5.13 Å and half at 5.62 Å", "energy_meV_per_magnetic_atom": -2.9}, {"order": "parallel spins", "energy_meV_per_magnetic_atom": 0}, {"order": "spins opposed in all of the Ce–Ce pairs at 4.84 Å, none at 5.13 Å and half at 5.62 Å", "energy_meV_per_magnetic_atom": 43}]}, "measured": ["The measured magnetic order is antiferromagnetic, at low temperature (quoted by Wilhelm et al., arXiv:cond-mat/9908442, 1999).", "A real order can be non-collinear, or repeat over a longer distance than any of the few arrangements that are calculated."], "ground_state": {"method": "r²SCAN", "program": "dft", "energy_above_hull_meV_per_atom": 0}, "notes_on_the_results": {"notes": ["By their coarse meshes of k-points, the list's energies can be several meV off.", "Spins are opposed in half of the Ce–Ce pairs at 4.84 Å and in all at 5.02 Å.", "This is the lowest state found from 11 collinear starts. The list's distances and energies, per Ce, are from rougher runs with fewer k-points, on the structure relaxed from parallel spins. With the full k-points, and relaxed only where that promised a gain, this state lies 13.6 meV per Ce below parallel spins. Relaxing this order promised next to no gain, so its structure is the one to which the parallel start relaxed. The list leaves out further states, from +0.7 up."]}}